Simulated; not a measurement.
{"formula": "PdAu15", "space_group": "P-6m2", "property": "relaxed structure and formation energy", "method": {"name": "r²SCAN", "program": "dft", "known_error": "On alloys and other crystals with few anions or none in our tests, it missed measured formation enthalpies by 0.05 eV per atom and volumes by 1.5% on average."}, "notes": ["A learned potential took the relaxation's first steps, and DFT finished it. No distortion of lower symmetry was looked for, except any that an order of spins or orbitals brings, so the crystal may be unstable against one.", "The values with spin–orbit coupling rest on a further run, with no atom moved. All the others leave it out.", "The hull is built from a list of measured and predicted phases of these elements, in the same method. Most of those were relaxed by a learned potential and then loosely by DFT, which in a few left the potential's cell as it was.", "In our tests the cohesive energies of 22 transition metals missed by 0.4 eV per atom on average, and a compound carries its elements' errors in proportion.", "The states at the Fermi level are averaged over about 0.1 eV.", "A label such as Au1 counts that element's sites, in the structure's order.", "The formation energy is relative to fcc Pd (ferromagnetic in r²SCAN, unlike the real metal; the moments lower it by about 10 meV per atom) and fcc Au.", "Our list of phases has no other structure of this formula, so none was compared."], "values": {"formation_energy_eV_per_atom": -0.014, "energy_above_hull_meV_per_atom": 11, "cohesive_energy_eV_per_atom": 3.48, "band_gap_eV": 0.0, "states_at_fermi_level_per_eV_per_atom": 0.31, "unenhanced_sommerfeld_coefficient_mJ_per_K2_per_mol_of_atoms": 0.73, "density_g_per_cm3": 18.24, "volume_Å3_per_atom": 17.42, "magnetic_order": "none", "formation_energy_with_spin_orbit_eV_per_atom": -0.014, "band_gap_with_spin_orbit_eV": 0.0, "states_at_fermi_level_with_spin_orbit_per_eV_per_atom": 0.33, "dimensions_of_bonding": 3, "is_polar": false, "nearest_neighbours_Å": {"Au–Au": 2.85, "Pd–Au": 2.86}, "neighbours": {"Pd": "12 Au (6 at 2.86 and 6 at 2.93 Å) [anticuboctahedron]", "Au1": "12 Au (6 at 2.86 and 6 at 2.99 Å) [anticuboctahedron]", "Au2": "12 Au (6 at 2.86, 3 at 2.95 and 3 at 2.97 Å) [anticuboctahedron]", "Au3": "10 Au at 2.86 to 2.95 Å and 2 Pd at 2.86 Å [anticuboctahedron]", "Au4": "12 Au at 2.85 to 2.99 Å [anticuboctahedron]", "Au5": "11 Au at 2.85 to 2.99 Å and 1 Pd at 2.93 Å [anticuboctahedron]"}, "lowest_mixture_of_other_formulas": [{"formula": "PdAu8", "space_group": "I4/mmm", "share_of_atoms": 0.562, "formation_energy_eV_per_atom": -0.044, "structure_is_from": "OQMD"}, {"formula": "Au", "share_of_atoms": 0.438}], "energy_above_that_mixture_meV_per_atom": 11}, "structure": {"cell": {"a": 5.722, "c": 9.828}, "sites": [["Pd", "1a", 0, 0, 0], ["Au", "1b", 0, 0, 0.5], ["Au", "2h", "1/3", "2/3", 0.2494], ["Au", "3j", 0.4997, 0.5003, 0], ["Au", "3k", 0.5004, 0.4996, 0.5], ["Au", "6n", 0.8341, 0.1659, 0.2465]], "relaxed_in": "r²SCAN", "before_relaxation": {"source": "a calculated one from the Alexandria database", "space_group": "P-6m2", "cell": {"a": 5.823, "c": 9.764}, "sites": [["Pd", "1a", 0, 0, 0], ["Au", "1b", 0, 0, 0.5], ["Au", "2h", "1/3", "2/3", 0.2505], ["Au", "3j", 0.4998, 0.5002, 0], ["Au", "3k", 0.5005, 0.4995, 0.5], ["Au", "6n", 0.8342, 0.1658, 0.2476]]}}, "notes_on_the_results": {"notes": ["The relaxed crystal is itself among the listed phases, one from Alexandria.", "No lower state came from starting with parallel spins."]}, "run_times": {"relaxation_and_ground_state": ["The learned potential PET-MAD, first guess at the structure, which DFT may not use (16 atoms): 15 s on 4 vCPUs (AMD EPYC).", "r²SCAN single point, 5 runs (16 atoms): from 21 s (144 k-points, light settings) to 1.7 min (144 k-points, spin-polarised, light settings) on 4 vCPUs (AMD EPYC), summing to 4.5 min.", "r²SCAN relaxation (16 atoms, 196 k-points, 7 steps): 1.8 min on 16 vCPUs (Intel Xeon).", "r²SCAN single point with band energies (16 atoms, 196 k-points, bands at 90 k-points): 57 s on 16 vCPUs (Intel Xeon).", "r²SCAN single point with density of states (16 atoms, 75 k-points, 600-point k-mesh for the density of states): 14 s on 16 vCPUs (AMD EPYC).", "r²SCAN+SOC single point with density of states (16 atoms, 75 k-points, 600-point k-mesh for the density of states): 4.2 min on 16 vCPUs (Intel Xeon).", "Together these used 2.2 vCPU-hours."]}}